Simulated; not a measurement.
{"formula": "Ca2CoIrN2", "space_group": "Pmmm", "property": "magnetocrystalline anisotropy and orbital moments", "method": {"name": "r²SCAN with spin–orbit coupling, in the projected form, by second variation, summed by tetrahedra", "program": "dft", "known_error": "On 20 ferromagnetic metals in our tests, given their measured structures and orders, it had the measured easy direction for 16 and the anisotropy constant within a factor of two for 10, but another order can reverse its sign. r²SCAN has no unique form for spins that can tilt. On 60 random magnets with small cells, in the DFT code but with smearing, older PAW data and coarser k-meshes, the spin–orbit part in its multicollinear form, which we trust less, differed from the projected form's by a median of 21%, and had the other sign for 6. In the projected form, second variation came within 10% of self-consistent runs for 56 of the 58 of those that had both."}, "notes": ["With so heavy an element, second variation can be a third off a self-consistent result.", "The anisotropy is for 0 K, and includes the dipolar energy. We haven't tested the orbital moments against measurements.", "The remaining notes are on the crystal's structure and ground state.", "r²SCAN can give a metal moments that are too large, or that the real one lacks, and can choose the wrong order."], "caution": "The crystal's structure or ground state is in some doubt; see the notes after the results.", "structure": {"cell": {"a": 3.564, "b": 3.71, "c": 7.14}, "sites": [["Ca", "2q", 0, 0, 0.2455], ["Co", "1f", 0.5, 0.5, 0], ["Ir", "1h", 0.5, 0.5, 0.5], ["N", "1d", 0.5, 0, 0.5], ["N", "1e", 0, 0.5, 0]], "relaxed_in": "r²SCAN", "starting_structure": "a calculated one from the Open Quantum Materials Database"}, "values": {"anisotropy_constant_MJ_per_m3": 0.71, "anisotropy_energy_meV_per_magnetic_atom": 0.42, "easy_axis": "b", "hard_axis": "a", "direction_is_clear_of_the_k_point_error": true, "orbital_moments_μB": {"spins along b": {"Co": 0.073}, "spins along c": {"Co": 0.066}}}, "ground_state": {"method": "r²SCAN", "program": "dft", "energy_above_hull_meV_per_atom": 1, "magnetic_order": "antiferromagnetic"}, "notes_on_the_results": {"notes": ["In the calculated order, spins are opposed in all of the Co–Co pairs at 3.56 Å and in all at 3.71 Å. The real crystal's pattern can be another.", "Spin–orbit coupling is added to the collinear state by second variation. In r²SCAN the spin moments within atomic spheres are Co ±1.49 μB.", "The easiest direction is b. Spins along c cost 0.42 meV per magnetic atom more, and along a, the hardest, 1.30. The barrier between the first two is K = 0.71 MJ/m³, to within about 0.14 from the k-points and how they are summed.", "In meV per magnetic atom, the energy along c less that along b is made of +0.251 from spin–orbit coupling in second variation with smearing, +0.170 from removing the smearing and −0.004 from the dipolar fields between the atoms (without a sample's shape). Half the change in each element's spin–orbit energy is Ca +0.000, Co −0.051, Ir +0.282, N +0.003. That splits what two elements cause together equally between them, and would add up to the first part if second order were exact. The shares leave out what removing the smearing adds, so they are at best a rough guide to which element causes the anisotropy.", "Orbital moments are means over a site's atoms, projected on orthogonalised (Löwdin) atomic orbitals, in second variation, and positive where parallel to the atom's spin.", "The dipolar part is summed over the spin density of the run without spin–orbit coupling. It leaves out each atom's field on itself, taking an atom to be all the points that lie nearest to it. With touching spheres as the atoms, it would be −0.01 meV per magnetic atom, in place of +0.00.", "In its projected form, r²SCAN sees the spin density only along the direction that is being tested, so a tilt of the spins away from that direction has no exchange field.", "The finest k-mesh has 6,561 points. The directions' energies are summed on it by tetrahedra, which have no smearing but converge more slowly with the k-mesh. The density, the spin and orbital moments and the elements' shares have a Gaussian smearing of 0.1 eV. The PAW data and the cutoff, of 627 eV, are the defaults of the DFT code.", "The remaining notes are on the crystal's structure and ground state.", "Without a U, r²SCAN may turn an insulating nitride with moments into a metal: in our tests HSE06 opened a gap of over 0.3 eV in 12 of 40 such metals.", "Spin–orbit coupling takes the ground state's density of states at the Fermi level from 0.21 to 0.16 per eV per atom."]}, "run_times": {"this_property": ["r²SCAN single point (12 atoms, 243 k-points, spin-polarised): 41 s on 4 vCPUs (Intel Xeon).", "NumPy and SciPy, dipolar sum over the spin density: 9 s on 4 vCPUs (Intel Xeon).", "r²SCAN single point with force-theorem magnetic anisotropy, continued from the converged state, 2 runs (12 atoms, 243 k-points, spin-polarised): 6.5 min (1,944-point k-mesh for the non-self-consistent bands) and 16 min (6,561-point k-mesh for the non-self-consistent bands) on 4 vCPUs (Intel Xeon).", "Together these used 94 vCPU-minutes."]}}